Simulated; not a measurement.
{"formula": "C24H26Cr", "space_group": "P-1", "property": "effective masses", "method": {"name": "r²SCAN+rVV10 without spin–orbit coupling or phonons, as the bare bands' conductivity masses, averaged over each edge's carriers at 300 K", "program": "The DFT code and BoltzTraP2 26.3.1"}, "notes": ["A carrier's mass is the harmonic mean over directions.", "The distance to the next band is the least at one k-point, among the states within 0.1 eV of the edge.", "The moments are held in their order, which a real crystal may have lost at 300 K. Another order, even of nearly the same energy, can halve or double a heavy mass.", "Values are capped at 50 mₑ. A heavier mass is only rough, and the interpolation's noise can make it far too light.", "The remaining notes are on the crystal's structure and ground state.", "Without a U, the gap in r²SCAN+rVV10 of a compound with moments on an open d shell can be several times too narrow.", "r²SCAN+rVV10 can choose the wrong magnetic order, or give one to a crystal that really has none."], "caution": "Some of these results are doubtful; see the notes after them.", "values": {"electron_mass_mₑ": 31, "electron_masses_by_direction_mₑ": {"at 6° from [11−1]": 15, "at 23° from [1−11]": 47, "at 15° from [1−1−1]": "over 50"}, "electron_density_of_states_mass_mₑ": 11, "effective_density_of_conduction_states_at_300_K_per_cm3": 8.8e+20, "distance_to_the_next_conduction_band_of_its_spin_eV": 0.37, "hole_mass_mₑ": 18, "hole_masses_by_direction_mₑ": {"at 3° from [11−1]": 6.7, "at 19° from [1−11]": "over 50", "at 11° from [1−1−1]": "over 50"}, "hole_density_of_states_mass_mₑ": 11, "effective_density_of_valence_states_at_300_K_per_cm3": 9.3e+20, "distance_to_the_next_valence_band_of_its_spin_eV": 1.42}, "structure": {"cell": {"a": 7.25, "b": 8.342, "c": 8.544, "alpha": 70.46, "beta": 75.21, "gamma": 71.9}, "sites": [["Cr", "1a", 0, 0, 0], ["C", "2i", 0.1692, 0.1329, 0.2448], ["C", "2i", 0.1777, 0.3547, 0.8446], ["C", "2i", 0.1886, 0.4171, 0.671], ["C", "2i", 0.219, 0.0674, 0.0928], ["C", "2i", 0.2258, 0.1725, 0.9198], ["C", "2i", 0.2443, 0.3016, 0.5699], ["C", "2i", 0.2872, 0.8877, 0.0933], ["C", "2i", 0.2853, 0.0537, 0.8156], ["C", "2i", 0.3069, 0.7371, 0.249], ["C", "2i", 0.2921, 0.1209, 0.6403], ["C", "2i", 0.3166, 0.8768, 0.9254], ["C", "2i", 0.3834, 0.7134, 0.8696], ["H", "2i", 0.0714, 0.0637, 0.3469], ["H", "2i", 0.097, 0.2729, 0.2159], ["H", "2i", 0.135, 0.4452, 0.9212], ["H", "2i", 0.1546, 0.5574, 0.6115], ["H", "2i", 0.1635, 0.7285, 0.3283], ["H", "2i", 0.3752, 0.6127, 0.2183], ["H", "2i", 0.2499, 0.3552, 0.4348], ["H", "2i", 0.3023, 0.1131, 0.2941], ["H", "2i", 0.3173, 0.6094, 0.9587], ["H", "2i", 0.3333, 0.0322, 0.562], ["H", "2i", 0.3452, 0.7368, 0.7467], ["H", "2i", 0.3991, 0.7516, 0.3242], ["H", "2i", 0.4566, 0.338, 0.1419]], "relaxed_in": "r²SCAN+rVV10", "starting_structure": "a measured one from the Crystallography Open Database"}, "ground_state": {"method": "r²SCAN+rVV10", "program": "dft", "energy_above_hull_meV_per_atom": 122, "magnetic_order": "antiferromagnetic"}, "notes_on_the_results": {"notes": ["Electrons: 15.2 mₑ at 6° from [11−1], 47.0 at 23° from [1−11] and 110 at 15° from [1−1−1], with a harmonic mean of 31.1. Their density-of-states mass, with all bands and valleys, is 10.7 mₑ. At the edge's own wavevector, the next band of its spin lies 0.47 eV higher. Among the states within 0.1 eV of the edge, that vertical distance falls to about 0.37 eV.", "Holes: 6.72 mₑ at 3° from [11−1], 51 at 19° from [1−11] and 11000 at 11° from [1−1−1], with a harmonic mean of 17.8. Their density-of-states mass, with all bands and valleys, is 11.1 mₑ. At the edge's own wavevector, the next band of its spin lies 1.52 eV lower. Among the states within 0.1 eV of the edge, that vertical distance falls to about 1.42 eV.", "The gap of these bands, 1.01 eV, is well under HSE06's, 2.04, but HSE06 can overstate the gaps of such compounds, so either may be the nearer.", "The magnetic cell is twice as large as the crystal's primitive cell. That folds the bands, so the next band can be the same one, brought from another wavevector.", "The remaining notes are on the crystal's structure and ground state.", "The spins lie 7.3 Å or more apart and hardly couple, so they would be paramagnetic at all but the lowest temperatures."], "on_the_method": {"known_error": "We have no test on magnets or on crystals of molecules or on bands as narrow as its electrons' and holes', whose masses depend strongly on the functional, and whose real carriers often hop as small polarons."}}, "run_times": {"this_property": ["r²SCAN+rVV10 single point with band energies, 5 runs (102 atoms, 48 k-points, spin-polarised): from 28 s (bands at 1 k-point) to 4.6 min (bands at 320 k-points) on 16 vCPUs, summing to 14 min.", "BoltzTraP2, band interpolation and Boltzmann transport (102 atoms, 8 bands, 242 irreducible k-points): 3 s on 4 vCPUs (AMD EPYC).", "Together these used 3.7 vCPU-hours."]}}